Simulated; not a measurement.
{"formula": "BaAu2Ga3", "space_group": "P6/mmm", "property": "electric field gradients and quadrupole couplings", "method": {"name": "r²SCAN", "program": "dft", "known_error": "These runs use's own PAW data, which differ from the ground state's."}, "notes": ["The gradients are for atoms at rest. Vzz is the tensor's principal value of largest size. A coupling is the size of eQVzz/h, for the isotope's tabulated quadrupole moment Q (Stone, IAEA, INDC(NDS)-0833, 2021).", "Spin–orbit coupling is left out, which can move the gradients at and beside Au. In our tests it moved some heavy elements' by next to nothing, and Bi's in Bi₂Se₃ by over half."], "caution": "Some of these results are doubtful; see the notes after them.", "values": {"sites": {"Ba": {"Vzz_1e21_V_per_m2": 9.34, "asymmetry": 0.0, "isotope": "137Ba", "quadrupole_coupling_size_MHz": 53.3, "highest_NQR_line_MHz": 26.6}, "Au": {"Vzz_1e21_V_per_m2": -17.0, "asymmetry": 0.0, "Vzz_axis": "along c", "isotope": "197Au", "quadrupole_coupling_size_MHz": 225, "highest_NQR_line_MHz": 113}, "Ga": {"Vzz_1e21_V_per_m2": -3.56, "asymmetry": 0.35, "isotope": "69Ga", "quadrupole_coupling_size_MHz": 14.7, "highest_NQR_line_MHz": 7.51}}}, "structure": {"cell": {"a": 5.828, "c": 4.368}, "sites": [["Ba", "1a", 0, 0, 0], ["Au", "2c", "1/3", "2/3", 0], ["Ga", "3g", 0.5, 0, 0.5]], "relaxed_in": "r²SCAN", "starting_structure": "a calculated one from the Alexandria database"}, "ground_state": {"method": "r²SCAN", "program": "dft", "energy_above_hull_meV_per_atom": 100, "magnetic_order": "none"}, "notes_on_the_results": {"notes": ["By Löwdin's projections in the DFT code, Au's d orbitals hold 9.60 electrons, and dxy + dx²−y² − (dxz + dyz)/2 − dz² is +0.08, with z along the axis of Vzz. These counts move charge from anions to cations, so they compare only between sites with like neighbours, and to about 0.03 electron. A positive imbalance makes Vzz more positive, but uneven p orbitals, which aren't counted, often outweigh it.", "The gradient at Au is less sure than the known error says. Those of linear gold(I) were 11 to 38% too small, and those of square-planar gold(III) up to 1.9 mm/s off, most of all where the measured one is near zero.", "At Ba and Ga, a coarser mesh of k-points may change the gradient by up to a quarter, or by 0.04 × 10²¹ V/m² where it is small."]}, "run_times": {"this_property": ["r²SCAN single point with electric field gradients (6 atoms, 3,724 k-points): 40 s on 4 vCPUs (Intel Xeon).", "r²SCAN single point with electric field gradients on a coarser k-mesh as a check (6 atoms, 1,815 k-points): 14 s on 4 vCPUs (Intel Xeon).", "r²SCAN single point (6 atoms, 972 k-points): 27 s on 4 vCPUs (Intel Xeon).", "Together these used 5.4 vCPU-minutes."]}}